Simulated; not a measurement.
{"formula": "Ni3Sn", "space_group": "Fm-3m", "property": "optical response and colour of a metal", "method": {"name": "r²SCAN", "program": "dft", "known_error": "In our tests on 21 metals, its reflectance near 633 nm missed the measured one by 4 percentage points in the median, but by 19 to 28 in copper, TiN and AuAl₂, and in an earlier test by 38 in VN."}, "notes": ["The spectrum is that of independent particles, without local fields or spin–orbit coupling. The free electrons' damping isn't calculated, but taken as 0.1 eV. The transitions between bands are smeared by 0.1 eV, and their lifetimes, which would smooth peaks and dips, are left out.", "A reflectance is a flat surface's at normal incidence, and the colour is that of its mirror reflection in daylight. They and ε are means over polarisations. The film is free-standing and has that mean ε, and the sunlight is AM1.5G. The sphere is far smaller than the wavelength, and a value for a range is a mean over photon energy.", "The lowest plasmon is taken as the first energy at which ε₁ rises through zero with an ε₂ under 2, or under 5 if that zero is sharp. The strongest peak of energy loss can lie far higher. Over 8 eV ε₁ often grazes zero, so the plasmon can be many eV wide, and another zero could have counted. Its energy hasn't been tested against measurement."], "caution": "The crystal's structure or ground state is in some doubt; see the notes after the results.", "structure": {"cell": {"a": 5.864}, "sites": [["Ni", "4a", 0, 0, 0], ["Ni", "8c", 0.25, 0.25, 0.25], ["Sn", "4b", 0.5, 0.5, 0.5]], "relaxed_in": "r²SCAN", "starting_structure": "a calculated one from the Materials Project"}, "values": {"unscreened_plasma_energy_of_free_electrons_eV": 5.98, "lowest_plasmon_eV": 14.15, "interband_onset_eV": null, "reflectance_percent": {"450 nm": 40, "550 nm": 49, "633 nm": 54, "650 nm": 54}, "permittivity_at_633_nm": {"ε1": -4.0, "ε2": 13}, "interband_ε2": {"0.5 eV": 24, "0.75 eV": 22, "1 eV": 19, "1.25 eV": 15, "1.5 eV": 14, "2 eV": 12, "3 eV": 6.1, "5 eV": 7.8}, "plasmonic_quality_−ε1/ε2_at_633_nm": 0.31, "colour_CIELAB": {"L*": 76, "a*": 0, "b*": 11, "C*": 11}, "sunlight_absorbed_by_an_opaque_piece_percent": 40, "daylight_through_a_10_nm_film_percent": 38, "absorption_of_a_small_sphere_in_water_um2_per_um3": {"400 to 700 nm": 27, "700 to 1350 nm": 7.3}, "mean_interband_ε2_from_800_to_2500_nm": 19}, "ground_state": {"method": "r²SCAN", "program": "dft", "energy_above_hull_meV_per_atom": 56, "magnetic_order": "none"}, "notes_on_the_results": {"notes": ["The mean ε₁ first rises through zero at 2.90 eV, but with an ε₂ of 6.7 that is too damped to count as a plasmon. The lowest zero that is sharp, or has little loss, is the plasmon at 14.15 eV.", "Up to 8 eV, the mean ε₂ of the transitions between bands has local peaks of 9.9 at 4.2 eV and 10 at 6.0 eV. It is already over 1 at 0.3 eV, the lowest energy that is looked at, so no onset is given. A clear window, in which it stays under 1 just above the plasmon, is looked for only where the plasmon lies under 5 eV.", "Between 0.5 and 5 eV, a small sphere of it in water absorbs with its most prominent peak at 2.88 eV, where its cross-section for each volume is 36 μm² per μm³ and ε is −0.13 + 6.8i. By 5 eV that cross-section has risen further, to 45. The sphere's plasmon needs ε₁ near −3.5 and a small ε₂.", "The remaining notes are on the crystal's structure and ground state.", "Another structure of this formula, a measured one (COD 9014799) in space group Pm-3m, lies 51 meV per atom below the crystal."]}, "run_times": {"this_property": ["r²SCAN single point with independent-particle optics (4 atoms, 11×11×11 k-mesh, 32 empty bands): 44 s on 4 vCPUs (AMD EPYC)."]}}